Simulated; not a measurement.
{"formula": "KAlH4", "space_group": "I4_1/a", "property": "refractive index and optical absorption", "method": {"name": "r²SCAN by independent particles, moved to HSE06's gap, without excitons, local fields, phonons or spin–orbit coupling", "program": "dft", "known_error": "In our tests on 54 crystals with direct gaps over 1.2 eV, it missed the refractive index measured below the gap by 3% on average, while Abbe numbers were about a quarter too high, and absorption near the edge was often only half the measured."}, "notes": ["Coordinates of k are in the reciprocal axes of the conventional cell.", "The remaining notes are on the crystal's structure and ground state.", "The gap in r²SCAN is typically 20 to 30% too narrow, by our tests."], "structure": {"origin_choice": 2, "cell": {"a": 5.346, "c": 12.599}, "sites": [["K", "4a", 0, 0.25, 0.125], ["Al", "4b", 0, 0.25, 0.625], ["H", "16f", 0.094, 0.0167, 0.6974]], "relaxed_in": "r²SCAN", "starting_structure": "a calculated one from the Materials Project"}, "values": {"refractive_index_at_long_wavelengths": 1.6, "electronic_permittivity": 2.57, "refractive_index_at_589_nm": 1.63, "birefringence_at_long_wavelengths": 0.002, "birefringence_at_589_nm": 0.002, "abbe_number": 31, "onset_of_direct_absorption_at_1_per_μm_eV": 6.43, "onset_above_band_gap_eV": 0.58, "onset_of_direct_absorption_at_10_per_μm_eV": 6.78, "direct_absorption_at_589_nm_per_μm": 0, "efficiency_of_an_ideal_solar_cell_0.5_μm_thick_by_direct_absorption_percent": 0.0}, "ground_state": {"method": "r²SCAN", "program": "dft", "energy_above_hull_meV_per_atom": 0, "magnetic_order": "none"}, "notes_on_the_results": {"notes": ["Every transition is moved up by 0.71 eV, which makes the least direct gap 6.14 eV, as in HSE06. The band gap in HSE06 is 5.85 eV, and without phonons nothing is absorbed between the two.", "The transition across r²SCAN's least direct gap, at a point near k = (0.06, 0.06, 0), is forbidden or nearly so: its Kane energy 2|p|²/m is under 0.01 eV. The first transition at that point whose mean Kane energy is 1 eV or more lies 0.69 eV higher.", "Some polarisation reaches 1 per μm at 6.41 eV, and at 6.59 eV all of them do, a spread of 0.17 eV. By axis, it is first reached at 6.41 eV across c and 6.59 eV along c.", "Up to 13 eV, the mean ε₂, smoothed by 0.1 eV, has a peak of 7.0 at 7.6 eV.", "The onsets share the error of HSE06's gap. In our tests on crystals other than halides to which it gave 4 to 6 eV, HSE06 missed 14 measured band gaps by 0.4 eV on average, nearly always too narrow, and 28 edges of absorption by as much, either way."]}, "run_times": {"this_property": ["HSE06 single point with band energies (12 atoms, 32 k-points, bands at 5 k-points): 10 s on 16 vCPUs (Intel Xeon).", "r²SCAN single point with independent-particle optics (12 atoms, 128 k-points, 55 bands, k·p interpolation between the k-points): 22 s on 4 vCPUs (Intel Xeon).", "r²SCAN single point with independent-particle optics (12 atoms, 128 k-points, 1 k-point for the optics, 24 empty bands): 10 s on 4 vCPUs (Intel Xeon).", "Together these used 4.8 vCPU-minutes."]}}